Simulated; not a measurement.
{"formula": "Fe2P3S", "space_group": "Pm", "property": "magnetic ground state among collinear orders", "method": {"name": "r²SCAN", "program": "dft", "known_error": "On metals of V to Ni other than oxides and halides in our tests, it told rightly whether a magnet has a net moment or is an antiferromagnet in 82 of 96, made strong magnets' net moments 14% too large on average, and gave moments to 13 of 22 that have no magnetic order. Its competing phases and elements may have used any of our builds. Put on one zero, their energies agreed within 0.13 meV per atom in nine of ten, but about one magnetic run in fifty ended in another state."}, "notes": ["The moments are spins alone, and a site's is that within a sphere whose radius is about 0.4 of its atom's shortest bond.", "A label such as Fe1 counts that element's sites, in the structure's order.", "Moments that are too large can reverse the polarisation's sign, as they do in iron.", "In our tests r²SCAN made most magnetic metals' net moments too large, a few by over half. A weak moment can be several times too large, and even a large one may not be real."], "caution": "Some of these results are doubtful; see the notes after them.", "values": {"magnetic_order": "ferrimagnetic", "kind_of_order_is_decided_in_this_method": false, "net_moment_μB_per_formula_unit": 0.35, "magnetisation_T": 0.052, "site_moments_μB": {"Fe1": 0.92, "Fe2": -0.66}, "spin_polarisation_at_fermi_level_percent": -7, "list_of_orders": [{"order": "the ground state's order (spins opposed in none of the Fe1–Fe1 pairs at 2.90 Å, all of the Fe1–Fe2 pairs at 3.92 Å, all at 3.97 Å and none of the Fe1–Fe1 pairs at 4.80 Å)", "energy_meV_per_magnetic_atom": -6.1}, {"order": "spins opposed in none of the Fe1–Fe1 pairs at 2.90 Å, none of the Fe1–Fe2 pairs at 3.92 Å, 2/3 at 3.97 Å and none of the Fe1–Fe1 pairs at 4.80 Å", "energy_meV_per_magnetic_atom": -2.3}, {"order": "spins opposed in none of the Fe1–Fe1 pairs at 2.90 Å, none of the Fe1–Fe2 pairs at 3.92 Å, 2/3 at 3.97 Å and all of the Fe1–Fe1 pairs at 4.80 Å", "energy_meV_per_magnetic_atom": -1.9}, {"order": "parallel spins (0.4 to 0.7 μB on Fe)", "energy_meV_per_magnetic_atom": 0}, {"order": "spins opposed in all of the Fe1–Fe1 pairs at 2.90 Å and all at 4.80 Å (0.8 μB on only half of the Fe)", "energy_meV_per_magnetic_atom": 67}]}, "structure": {"cell": {"a": 4.801, "b": 2.915, "c": 5.587, "beta": 90.3}, "sites": [["Fe", "1a", 0, 0, 0], ["Fe", "1b", 0.495, 0.5, 0.4967], ["P", "1a", 0.1712, 0, 0.6271], ["P", "1a", 0.8221, 0, 0.3699], ["P", "1b", 0.6775, 0.5, 0.8622], ["S", "1b", 0.322, 0.5, 0.1233]], "relaxed_in": "r²SCAN", "starting_structure": "a calculated one from the Open Quantum Materials Database"}, "ground_state": {"method": "r²SCAN", "program": "dft", "energy_above_hull_meV_per_atom": 44}, "notes_on_the_results": {"notes": ["By their coarse meshes of k-points, the list's energies can be several meV off.", "The polarisation is averaged over about 0.1 eV, and is negative since it favours the minority spin.", "The magnetic order is undecided, since the lowest states are too close to rank with confidence. One of them has opposed spins and no net moment, and the values are for another. Spins are parallel out to 2.91 Å, and opposed in all of the Fe1–Fe2 pairs at 3.92 Å and in all at 3.97 Å.", "This is the lowest state found from 19 collinear starts. The list's distances and energies, per Fe, are from rougher runs with fewer k-points, on the structure relaxed from parallel spins. With the two compared states relaxed and with the full k-points, this state lies 6.2 meV per Fe below parallel spins. The list leaves out further states, from +0.1 up."]}}